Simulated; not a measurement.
{"formula": "PrMg3", "space_group": "Fm-3m", "property": "electron–phonon coupling and superconductivity", "method": {"name": "Harmonic phonons and their coupling to the electrons by linear response in r²SCAN, without spin–orbit coupling, and then the isotropic Eliashberg equations, with an assumed μ* of 0.13, the conventional value (arXiv:cond-mat/9604124), which we take at the phonons' root mean square energy", "program": "our DFT code", "known_error": "In our tests on 39 superconductors it gave 0.3 to 5.5 times the measured transition temperature, and typically 1.3 times, on 20 its λ was typically 1.5 times the value inferred from experiment, and a few metals that hardly superconduct, or don't, got transitions of up to 12 K, but no crystal in those tests has 4f moments."}, "notes": ["The mesh of phonons stands for a supercell 13 Å wide. The electrons' smearing of 0.4 eV, with which the phonons were calculated, can hide a weak charge-density wave. For the sums over the Fermi surface, the phonons and their coupling were interpolated onto a much denser mesh.", "The 4f moments of Pr, which would break the pairs and could remove any transition, are left out.", "A transition temperature of zero means that none was found down to 0.1 K.", "The remaining notes are on the crystal's structure and ground state.", "Pr is calculated as trivalent, with its 4f electrons held in the core, so their moment and levels are left out. Its PAW file is pslibrary's, regenerated with an added f projector that was set by agreement with VASP."], "caution": "The crystal's structure or ground state is in some doubt; see the notes after the results.", "structure": {"cell": {"a": 7.433}, "sites": [["Pr", "4a", 0, 0, 0], ["Mg", "4b", 0.5, 0.5, 0.5], ["Mg", "8c", 0.25, 0.25, 0.25]], "relaxed_in": "r²SCAN", "starting_structure": "a measured one from the Crystallography Open Database"}, "values": {"electron_phonon_coupling_lambda": 0.31, "lambda_by_the_element_that_moves": {"Pr": 0.16, "Mg": 0.15}, "three_lowest_branches_share_of_lambda_percent": 60, "most_strongly_coupled_share_of_the_zone_that_gives_half_of_lambda_percent": 42, "superconducting_temperature_without_4f_moments_K": 0.0, "superconducting_temperature_at_other_mu_star_without_4f_moments_K": {"0.10": 0, "0.16": 0}, "superconducting_temperature_anisotropic_without_4f_moments_K": 0.0, "sommerfeld_coefficient_with_phonon_enhancement_mJ_per_K2_per_mol_of_formula_units": 5.6, "states_of_both_spins_at_fermi_level_per_eV_per_atom": 0.45, "plasma_energy_eV": 4.3, "root_mean_square_fermi_speed_1e6_m_per_s": 0.64, "coupling_weighted_logarithmic_mean_phonon_energy_meV": 13, "coupling_weighted_root_mean_square_phonon_energy_meV": 17, "lambda_times_mean_square_phonon_energy_meV2": 91, "phonon_energy_below_which_half_of_lambda_lies_meV": 9.2, "highest_phonon_energy_meV": 29}, "ground_state": {"method": "r²SCAN", "program": "our DFT code", "energy_above_hull_meV_per_atom": 0, "magnetic_order_without_4f_moments": "none"}, "notes_on_the_results": {"notes": ["With an eighth of the points on the mesh for the Fermi surface, λ comes out within 1%. The full mesh's density of states is within 3% of the converged one. The phonons' own mesh wasn't refined. At q = (0.5, 0.5, 0.5) in the reciprocal axes of the cell that is given, where a distortion would double the primitive cell, the phonons are merely interpolated, so an instability there could be missed.", "The remaining notes are on the crystal's structure and ground state.", "Learned potentials relaxed some other structures of this formula and put them higher, and DFT didn't calculate them, so one may still be lower."]}, "run_times": {"this_property": ["Our DFT code, r²SCAN single point (4 atoms, 5×5×5 k-mesh): 4 s on 4 vCPUs (Intel Xeon).", "Our DFT code, r²SCAN relaxation, 2 runs (4 atoms): 6 s (7×7×7 k-mesh, 3 steps) and 10 s (13×13×13 k-mesh, 2 steps) on 4 vCPUs (Intel Xeon).", "Our DFT code, r²SCAN DFPT electron–phonon coupling with its ground state, Boltzmann resistivity and Eliashberg equations (4 atoms, 432 k-points, 16-point q-mesh, 8,192-point fine k- and q-mesh): 8.5 min on 16 vCPUs (Intel Xeon).", "Together these used 2.3 vCPU-hours."]}}